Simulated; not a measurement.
{"material": "amorphous Al₀.₈Si₀.₂O₁.₆ on Si₃Ge", "family": "amorphous insulators on silicon, germanium and other cubic channels", "design": {"channel": "Si3Ge", "host": "Al", "guest": "Si", "share": 0.2, "nitrogen": 0}, "what": "one periodic stack of amorphous Al₀.₈Si₀.₂O₁.₆ and Si₃Ge(001), with two interfaces", "formula": "Al44Ge24O104Si75", "method": "A stack is periodic, with two abrupt interfaces on Si₃Ge(001), and has no native oxide, interlayer, hydrogen or fixed charge. The insulator has just enough extra anions to take the electrons of the faces' cut bonds. The channel is an unstrained, ordered cell of eight atoms, and not a random alloy. The insulator was melted and quenched between the faces by the learned potential PET-MAD, with every mass set to 25 u, under restraints that keep the channel whole, its back bonds free of anions, the anions apart and the film unpolarised. Then r²SCAN relaxed it for up to about eight steps at one k-point, with the channel's inner planes held, and lined up the two sides by the potentials at their atoms. The insulator's edges are medians over 6 cells of the glass alone, which PET-MAD quenched and r²SCAN relaxed. They are from PBE0 with 1/ε∞ of exact exchange, in one snapshot of PET-MAD's zero-point and 300 K vibrations. The channel's edges are HSE06's at r²SCAN's lattice, with the valence edge raised as spin–orbit coupling raises r²SCAN's. The code is our DFT code, but for the channel's lattice and spin–orbit shift and the glass's ε∞, which are VASP's.", "check_against_measurements": {"summary": "This method failed its check, against internal photoemission from one group on 12 channels and photoemission from seven groups on silicon. Between channels, a change in the insulator's conduction edge over the channel's valence edge was 0.68 eV off (root mean square), where 0.5 was allowed and predicting no change gives 0.70. A change of insulator was 0.69 eV off for electrons, against 0.64, and 0.87 for holes, against 0.92. Without silica, both were about twice as far off as predicting no change. Against internal photoemission, the conduction edges of insulators other than silica lay 0.5 eV too low on silicon, on average, and 0.5 eV too high on germanium. Barriers for holes were 0.7 eV too high on average, and Al₂O₃'s and HfO₂'s on silicon 0.9 to 2.3 eV too high. Nine of the alloy channels weren't compared, SiGe among them. The channel's gap, which the barrier for electrons subtracts, is unchecked, as are the density, the permittivity and the bonds.", "properties": {}}, "caveats": ["The potential feels no long-range field, and it sets where the ions near the interface end up, and so the interface's dipole. Melting eight pairs again in r²SCAN moved their mean barriers by up to 0.7 eV, and the standard errors leave that out.", "A stack has a gap if r²SCAN gives it over 0.3 eV at its one k-point. The others are averaged in, and the mean is unsound if they are the majority.", "By our own rule, a cell is partly crystallised if its cations' strongest Bragg peak is over half a perfect crystal's. Glassy ones have 0.15 to 0.4 of it, and some lie between.", "The hybrid's gaps of these glasses can miss those of real films by about 2 eV either way. Silica's is 9.9 eV against a measured 8.9 (Afanas'ev and Stesmans, 2000)."], "against_photoemission": "This very pair wasn't compared. In the check's Al₂O₃ on Si, the insulator's conduction edge over the channel's valence edge is 1.37 eV below the median of 4 series of measurements (whose values span 0.6 eV), and the barrier for holes is 1.87 eV above the median of 6 series of measurements (whose values span 1.0 eV). This design may miss by another amount.", "this_stack": {"electron_barrier_ev": null, "hole_barrier_ev": null, "r2scan_gap_at_one_k_point_ev": 1.114}, "mean_of_all_stacks": {"electron_barrier_ev": null, "hole_barrier_ev": null, "percent_with_a_gap": 100.0}, "partly_crystallised": false, "strongest_bragg_peak_of_the_cations": 0.21, "mean_atom_of_the_channel_faces": {"bonds_to_insulator_anions": 2.125, "bonds_to_insulator_cations": 0.062, "bonds_along_the_face": 0.0, "share_with_under_four_bonds": 0.0}, "largest_force_left_ev_angstrom": 0.088, "quench_ps": 13.8, "structure_from_learned_potential": {"lattice_angstrom": [[10.99, 0.0, 0.0], [0.0, 10.99, 0.0], [0.0, 0.0, 33.338]], "sites_fractional": [["Si", 0.9777, 0.9838, 0.4168], ["Si", 0.275, 0.2613, 0.4115], ["Si", 0.988, 0.4993, 0.4084], ["Si", 0.2838, 0.7834, 0.4144], ["Si", 0.4811, 0.9967, 0.4183], ["Si", 0.7867, 0.2919, 0.4171], ["Si", 0.466, 0.4861, 0.4107], ["Si", 0.7856, 0.7649, 0.4194], ["Ge", 0.1247, 0.3707, 0.3729], ["Si", 0.3824, 0.1243, 0.3709], ["Ge", 0.124, 0.8779, 0.3754], ["Si", 0.3755, 0.6354, 0.3709], ["Ge", 0.6257, 0.3785, 0.3756], ["Si", 0.876, 0.1315, 0.3761], ["Ge", 0.6276, 0.874, 0.3803], ["Si", 0.8787, 0.6374, 0.3698], ["Si", 0.9993, 0.2472, 0.3309], ["Ge", 0.2501, 0.0022, 0.3306], ["Si", 0.0058, 0.7545, 0.3297], ["Ge", 0.2492, 0.503, 0.3303], ["Si", 0.5052, 0.2521, 0.3307], ["Ge", 0.7479, 0.0028, 0.3336], ["Si", 0.5067, 0.7555, 0.3316], ["Ge", 0.75, 0.5049, 0.3308], ["Si", 0.1236, 0.1264, 0.2884], ["Si", 0.3764, 0.3736, 0.2884], ["Si", 0.1236, 0.6264, 0.2884], ["Si", 0.3764, 0.8736, 0.2884], ["Si", 0.6236, 0.1264, 0.2884], ["Si", 0.8764, 0.3736, 0.2884], ["Si", 0.6236, 0.6264, 0.2884], ["Si", 0.8764, 0.8736, 0.2884], ["Si", 0.9986, 0.0014, 0.2481], ["Si", 0.2514, 0.2486, 0.2481], ["Si", 0.9986, 0.5014, 0.2481], ["Si", 0.2514, 0.7486, 0.2481], ["Si", 0.4986, 0.0014, 0.2481], ["Si", 0.7514, 0.2486, 0.2481], ["Si", 0.4986, 0.5014, 0.2481], ["Si", 0.7514, 0.7486, 0.2481], ["Ge", 0.1236, 0.3736, 0.2069], ["Si", 0.3764, 0.1264, 0.2069], ["Ge", 0.1236, 0.8736, 0.2069], ["Si", 0.3764, 0.6264, 0.2069], ["Ge", 0.6236, 0.3736, 0.2069], ["Si", 0.8764, 0.1264, 0.2069], ["Ge", 0.6236, 0.8736, 0.2069], ["Si", 0.8764, 0.6264, 0.2069], ["Si", 0.9986, 0.2486, 0.1648], ["Ge", 0.2514, 0.0014, 0.1648], ["Si", 0.9986, 0.7486, 0.1648], ["Ge", 0.2514, 0.5014, 0.1648], ["Si", 0.4986, 0.2486, 0.1648], ["Ge", 0.7514, 0.0014, 0.1648], ["Si", 0.4986, 0.7486, 0.1648], ["Ge", 0.7514, 0.5014, 0.1648], ["Si", 0.1236, 0.1264, 0.1236], ["Si", 0.3764, 0.3736, 0.1236], ["Si", 0.1236, 0.6264, 0.1236], ["Si", 0.3764, 0.8736, 0.1236], ["Si", 0.6236, 0.1264, 0.1236], ["Si", 0.8764, 0.3736, 0.1236], ["Si", 0.6236, 0.6264, 0.1236], ["Si", 0.8764, 0.8736, 0.1236], ["Si", 0.9969, 0.0016, 0.0817], ["Si", 0.2569, 0.2423, 0.0827], ["Si", 0.0007, 0.5044, 0.0847], ["Si", 0.2454, 0.7551, 0.0856], ["Si", 0.5017, 0.0001, 0.0817], ["Si", 0.7412, 0.2558, 0.0833], ["Si", 0.5001, 0.5012, 0.0839], ["Si", 0.7535, 0.7528, 0.08], ["Ge", 0.1241, 0.3713, 0.0465], ["Si", 0.3924, 0.134, 0.0388], ["Ge", 0.1106, 0.8562, 0.0412], ["Si", 0.3754, 0.6333, 0.0476], ["Ge", 0.6045, 0.3692, 0.0389], ["Si", 0.8706, 0.1386, 0.0432], ["Ge", 0.6233, 0.8765, 0.0353], ["Si", 0.8934, 0.6339, 0.041], ["Si", 0.9827, 0.2757, 0.0039], ["Ge", 0.2724, 0.9725, 0.0079], ["Si", 0.0322, 0.6932, 0.9849], ["Ge", 0.2524, 0.5061, 0.0071], ["Si", 0.4833, 0.2621, 0.9802], ["Ge", 0.7225, 0.0514, 0.997], ["Si", 0.4731, 0.7532, 0.0], ["Ge", 0.7724, 0.482, 0.0073], ["O", 0.7016, 0.1338, 0.8209], ["Al", 0.1636, 0.8965, 0.9268], ["O", 0.3764, 0.8354, 0.8007], ["Al", 0.1333, 0.2895, 0.569], ["Al", 0.8231, 0.7838, 0.8017], ["O", 0.2485, 0.2035, 0.458], ["O", 0.9539, 0.0867, 0.8282], ["O", 0.8328, 0.6688, 0.7656], ["Al", 0.9682, 0.4426, 0.7923], ["O", 0.6934, 0.7076, 0.8201], ["Al", 0.0393, 0.1527, 0.7849], ["O", 0.8165, 0.4608, 0.818], ["Al", 0.5127, 0.1694, 0.4995], ["Al", 0.1565, 0.0885, 0.4872], ["Al", 0.5819, 0.667, 0.8545], ["O", 0.2118, 0.0195, 0.9584], ["O", 0.4781, 0.717, 0.5954], ["O", 0.6554, 0.6051, 0.8969], ["O", 0.304, 0.8641, 0.9029], ["O", 0.2404, 0.7242, 0.4597], ["Al", 0.9204, 0.6431, 0.7224], ["Al", 0.3991, 0.2738, 0.6777], ["O", 0.1802, 0.6588, 0.5288], ["Si", 0.1745, 0.7595, 0.7108], ["O", 0.3418, 0.4775, 0.964], ["O", 0.3007, 0.1373, 0.6812], ["O", 0.2061, 0.7242, 0.7565], ["Al", 0.2825, 0.2996, 0.5041], ["Al", 0.5574, 0.1498, 0.8446], ["O", 0.0739, 0.2145, 0.9728], ["Si", 0.7788, 0.5612, 0.6426], ["Al", 0.3192, 0.0196, 0.7177], ["O", 0.6341, 0.7874, 0.7191], ["O", 0.3866, 0.8178, 0.5343], ["O", 0.8004, 0.9349, 0.7906], ["O", 0.9524, 0.4915, 0.7404], ["O", 0.2094, 0.9512, 0.5129], ["Si", 0.5873, 0.911, 0.6962], ["Al", 0.2456, 0.7943, 0.5084], ["Al", 0.4525, 0.819, 0.9225], ["Al", 0.4483, 0.4338, 0.8455], ["O", 0.8468, 0.3359, 0.5389], ["O", 0.6929, 0.6667, 0.6252], ["Al", 0.5557, 0.5339, 0.9341], ["O", 0.6793, 0.0259, 0.6973], ["Al", 0.9792, 0.1797, 0.6477], ["O", 0.8273, 0.469, 0.6062], ["O", 0.3032, 0.622, 0.8206], ["Si", 0.7318, 0.3162, 0.5096], ["O", 0.7526, 0.6873, 0.4584], ["Si", 0.8087, 0.0375, 0.8239], ["O", 0.5243, 0.0779, 0.456], ["Al", 0.7349, 0.6189, 0.5053], ["O", 0.6153, 0.1319, 0.8944], ["Si", 0.9069, 0.8587, 0.8813], ["O", 0.3748, 0.8929, 0.4312], ["Al", 0.7064, 0.3498, 0.6166], ["O", 0.7995, 0.969, 0.8707], ["O", 0.9438, 0.6151, 0.9527], ["Al", 0.2626, 0.1318, 0.6281], ["O", 0.6391, 0.5244, 0.7411], ["O", 0.8664, 0.5944, 0.5317], ["O", 0.8855, 0.4011, 0.4225], ["O", 0.434, 0.0442, 0.8395], ["O", 0.6135, 0.1754, 0.9733], ["Al", 0.3641, 0.8901, 0.8499], ["O", 0.8343, 0.7834, 0.9141], ["O", 0.2898, 0.3479, 0.5593], ["O", 0.3644, 0.3782, 0.4192], ["O", 0.7076, 0.5545, 0.9633], ["O", 0.4286, 0.6462, 0.7533], ["O", 0.5671, 0.3789, 0.5947], ["O", 0.454, 0.9445, 0.7117], ["Al", 0.1627, 0.5851, 0.4792], ["Al", 0.8001, 0.6276, 0.9231], ["O", 0.4899, 0.683, 0.9551], ["Si", 0.3328, 0.712, 0.7814], ["O", 0.1113, 0.2, 0.6127], ["O", 0.4817, 0.2854, 0.8392], ["O", 0.9325, 0.7884, 0.8404], ["Al", 0.3326, 0.9845, 0.5498], ["O", 0.6636, 0.4564, 0.5058], ["Al", 0.6479, 0.3946, 0.7093], ["O", 0.5747, 0.865, 0.6488], ["O", 0.2599, 0.4148, 0.8513], ["O", 0.9974, 0.2993, 0.6791], ["O", 0.1409, 0.3917, 0.9166], ["O", 0.1985, 0.9087, 0.7039], ["O", 0.3183, 0.5155, 0.6084], ["Al", 0.3371, 0.5599, 0.6607], ["O", 0.1382, 0.586, 0.9775], ["O", 0.043, 0.0417, 0.4558], ["O", 0.4809, 0.7791, 0.8705], ["O", 0.0808, 0.8027, 0.9572], ["O", 0.2892, 0.0085, 0.5981], ["O", 0.4925, 0.5475, 0.4538], ["O", 0.8711, 0.6111, 0.6745], ["Al", 0.2856, 0.4768, 0.9146], ["O", 0.3761, 0.857, 0.9829], ["O", 0.2304, 0.6671, 0.6789], ["O", 0.0462, 0.5657, 0.447], ["O", 0.1715, 0.5958, 0.8892], ["Al", 0.9274, 0.3395, 0.7216], ["O", 0.69, 0.4538, 0.662], ["O", 0.3043, 0.0998, 0.7613], ["O", 0.1601, 0.1891, 0.8218], ["O", 0.4335, 0.5049, 0.8941], ["O", 0.8811, 0.3706, 0.9847], ["Al", 0.0364, 0.9592, 0.7069], ["O", 0.8803, 0.8779, 0.4307], ["Si", 0.8558, 0.4071, 0.8645], ["O", 0.5569, 0.3643, 0.9451], ["O", 0.7556, 0.2664, 0.4639], ["O", 0.2278, 0.4535, 0.498], ["Al", 0.6621, 0.2556, 0.9239], ["O", 0.7902, 0.0442, 0.9492], ["O", 0.4148, 0.566, 0.5357], ["Al", 0.5484, 0.6556, 0.7216], ["Al", 0.913, 0.4708, 0.5582], ["Al", 0.0453, 0.5285, 0.9211], ["Al", 0.1359, 0.3009, 0.8664], ["O", 0.7608, 0.3326, 0.891], ["Al", 0.2988, 0.0882, 0.8113], ["Al", 0.2398, 0.5159, 0.554], ["O", 0.4432, 0.3221, 0.4962], ["Si", 0.4792, 0.7002, 0.5475], ["Al", 0.7011, 0.5653, 0.7919], ["O", 0.77, 0.2924, 0.7199], ["O", 0.0741, 0.4404, 0.5662], ["Al", 0.5007, 0.4721, 0.499], ["O", 0.6412, 0.214, 0.5262], ["O", 0.7778, 0.2192, 0.6395], ["O", 0.3727, 0.2525, 0.6254], ["O", 0.9834, 0.3412, 0.8517], ["O", 0.5586, 0.2645, 0.6925], ["O", 0.3558, 0.2325, 0.9552], ["Al", 0.0947, 0.0534, 0.8584], ["O", 0.609, 0.6949, 0.5271], ["O", 0.031, 0.0437, 0.7495], ["O", 0.9848, 0.0337, 0.6652], ["O", 0.5754, 0.9095, 0.9317], ["O", 0.0218, 0.7753, 0.7123], ["Si", 0.5615, 0.7269, 0.6347], ["O", 0.9815, 0.2933, 0.7706], ["O", 0.3684, 0.4255, 0.6863], ["O", 0.2167, 0.9717, 0.8381], ["O", 0.1516, 0.1629, 0.8949], ["Si", 0.1929, 0.5519, 0.8414], ["Al", 0.2038, 0.1786, 0.9457], ["Al", 0.4097, 0.3786, 0.5962], ["O", 0.9019, 0.523, 0.8917], ["Al", 0.6877, 0.9958, 0.9123], ["O", 0.4898, 0.6414, 0.6696], ["O", 0.5569, 0.5324, 0.8235], ["O", 0.395, 0.1086, 0.5272], ["Al", 0.7022, 0.1748, 0.6857], ["O", 0.147, 0.2063, 0.5239], ["O", 0.0757, 0.5358, 0.8148], ["O", 0.0352, 0.9366, 0.893]]}, "structure_after_r2scan": {"lattice_angstrom": [[10.99, 0.0, 0.0], [0.0, 10.99, 0.0], [0.0, 0.0, 33.338]], "sites_fractional": [["Si", 0.9767, 0.9781, 0.4151], ["Si", 0.2735, 0.2573, 0.4094], ["Si", 0.9854, 0.4921, 0.4068], ["Si", 0.2823, 0.7771, 0.4123], ["Si", 0.4794, 0.9905, 0.4153], ["Si", 0.7849, 0.2851, 0.4145], ["Si", 0.4644, 0.4815, 0.4096], ["Si", 0.7854, 0.7587, 0.4171], ["Ge", 0.1223, 0.3653, 0.3718], ["Si", 0.381, 0.1205, 0.3695], ["Ge", 0.1226, 0.8731, 0.3744], ["Si", 0.3758, 0.631, 0.3699], ["Ge", 0.6233, 0.3741, 0.3751], ["Si", 0.876, 0.1269, 0.3751], ["Ge", 0.6269, 0.8684, 0.3794], ["Si", 0.8793, 0.6325, 0.3687], ["Si", 0.9967, 0.2441, 0.3298], ["Ge", 0.2482, 0.9994, 0.3296], ["Si", 0.004, 0.7518, 0.3287], ["Ge", 0.2477, 0.5004, 0.3298], ["Si", 0.5033, 0.25, 0.3299], ["Ge", 0.7473, 0.0001, 0.3327], ["Si", 0.5052, 0.7532, 0.3307], ["Ge", 0.7484, 0.5019, 0.3302], ["Si", 0.1236, 0.1264, 0.2884], ["Si", 0.3764, 0.3736, 0.2884], ["Si", 0.1236, 0.6264, 0.2884], ["Si", 0.3764, 0.8736, 0.2884], ["Si", 0.6236, 0.1264, 0.2884], ["Si", 0.8764, 0.3736, 0.2884], ["Si", 0.6236, 0.6264, 0.2884], ["Si", 0.8764, 0.8736, 0.2884], ["Si", 0.9986, 0.0014, 0.2481], ["Si", 0.2514, 0.2486, 0.2481], ["Si", 0.9986, 0.5014, 0.2481], ["Si", 0.2514, 0.7486, 0.2481], ["Si", 0.4986, 0.0014, 0.2481], ["Si", 0.7514, 0.2486, 0.2481], ["Si", 0.4986, 0.5014, 0.2481], ["Si", 0.7514, 0.7486, 0.2481], ["Ge", 0.1236, 0.3736, 0.2069], ["Si", 0.3764, 0.1264, 0.2069], ["Ge", 0.1236, 0.8736, 0.2069], ["Si", 0.3764, 0.6264, 0.2069], ["Ge", 0.6236, 0.3736, 0.2069], ["Si", 0.8764, 0.1264, 0.2069], ["Ge", 0.6236, 0.8736, 0.2069], ["Si", 0.8764, 0.6264, 0.2069], ["Si", 0.9986, 0.2486, 0.1648], ["Ge", 0.2514, 0.0014, 0.1648], ["Si", 0.9986, 0.7486, 0.1648], ["Ge", 0.2514, 0.5014, 0.1648], ["Si", 0.4986, 0.2486, 0.1648], ["Ge", 0.7514, 0.0014, 0.1648], ["Si", 0.4986, 0.7486, 0.1648], ["Ge", 0.7514, 0.5014, 0.1648], ["Si", 0.1236, 0.1264, 0.1236], ["Si", 0.3764, 0.3736, 0.1236], ["Si", 0.1236, 0.6264, 0.1236], ["Si", 0.3764, 0.8736, 0.1236], ["Si", 0.6236, 0.1264, 0.1236], ["Si", 0.8764, 0.3736, 0.1236], ["Si", 0.6236, 0.6264, 0.1236], ["Si", 0.8764, 0.8736, 0.1236], ["Si", 0.9988, 0.9973, 0.0814], ["Si", 0.2557, 0.2418, 0.0823], ["Si", 0.0018, 0.5028, 0.0843], ["Si", 0.2466, 0.7534, 0.0854], ["Si", 0.5011, 0.9986, 0.0809], ["Si", 0.7412, 0.2527, 0.0827], ["Si", 0.5013, 0.4986, 0.0835], ["Si", 0.7536, 0.7509, 0.0797], ["Ge", 0.1212, 0.3671, 0.0449], ["Si", 0.384, 0.1258, 0.0374], ["Ge", 0.1078, 0.8474, 0.04], ["Si", 0.3718, 0.6267, 0.0471], ["Ge", 0.6001, 0.3623, 0.0377], ["Si", 0.8693, 0.1313, 0.0428], ["Ge", 0.6198, 0.8699, 0.0343], ["Si", 0.8867, 0.6252, 0.04], ["Si", 0.9781, 0.2684, 0.003], ["Ge", 0.2677, 0.9613, 0.0067], ["Si", 0.0198, 0.6845, 0.985], ["Ge", 0.2466, 0.5034, 0.0054], ["Si", 0.4759, 0.2465, 0.9812], ["Ge", 0.7216, 0.0424, 0.9964], ["Si", 0.4684, 0.7449, 0.9992], ["Ge", 0.7673, 0.472, 0.0066], ["O", 0.6876, 0.118, 0.8189], ["Al", 0.1509, 0.8847, 0.9265], ["O", 0.3537, 0.814, 0.8007], ["Al", 0.1371, 0.2779, 0.5672], ["Al", 0.814, 0.7709, 0.8007], ["O", 0.2456, 0.1978, 0.4558], ["O", 0.9409, 0.0729, 0.8271], ["O", 0.8268, 0.6564, 0.7644], ["Al", 0.9599, 0.4236, 0.7918], ["O", 0.6832, 0.6957, 0.8188], ["Al", 0.027, 0.1366, 0.7845], ["O", 0.8079, 0.4483, 0.8166], ["Al", 0.5133, 0.1624, 0.4962], ["Al", 0.1578, 0.0794, 0.4852], ["Al", 0.5723, 0.6534, 0.8539], ["O", 0.2044, 0.007, 0.957], ["O", 0.4792, 0.7078, 0.5924], ["O", 0.6459, 0.5896, 0.8955], ["O", 0.2894, 0.8489, 0.9015], ["O", 0.2387, 0.7148, 0.4574], ["Al", 0.9147, 0.6264, 0.7218], ["Al", 0.3945, 0.267, 0.6773], ["O", 0.179, 0.6491, 0.5268], ["Si", 0.1724, 0.7403, 0.7105], ["O", 0.3333, 0.4721, 0.9617], ["O", 0.3001, 0.124, 0.6781], ["O", 0.1992, 0.6901, 0.7549], ["Al", 0.283, 0.2902, 0.5018], ["Al", 0.5446, 0.1368, 0.8434], ["O", 0.0671, 0.2056, 0.9713], ["Si", 0.7725, 0.5505, 0.6412], ["Al", 0.3179, 0.0073, 0.7168], ["O", 0.6331, 0.7763, 0.7155], ["O", 0.3897, 0.8056, 0.5304], ["O", 0.79, 0.9214, 0.7891], ["O", 0.9464, 0.4745, 0.739], ["O", 0.2121, 0.9404, 0.5106], ["Si", 0.5855, 0.9013, 0.6938], ["Al", 0.245, 0.7834, 0.5061], ["Al", 0.4386, 0.8057, 0.9218], ["Al", 0.4403, 0.4215, 0.8434], ["O", 0.8488, 0.3248, 0.5354], ["O", 0.6921, 0.6619, 0.6247], ["Al", 0.546, 0.5207, 0.9339], ["O", 0.6761, 0.0166, 0.6951], ["Al", 0.04, 0.1553, 0.652], ["O", 0.8179, 0.4585, 0.6044], ["O", 0.3026, 0.5874, 0.8171], ["Si", 0.733, 0.3051, 0.5065], ["O", 0.7551, 0.6795, 0.4562], ["Si", 0.7957, 0.0232, 0.8229], ["O", 0.5253, 0.0716, 0.4528], ["Al", 0.7375, 0.6072, 0.5024], ["O", 0.6047, 0.1223, 0.893], ["Si", 0.8951, 0.8465, 0.8803], ["O", 0.3726, 0.8872, 0.4288], ["Al", 0.686, 0.3474, 0.6129], ["O", 0.7862, 0.9555, 0.8692], ["O", 0.9329, 0.6064, 0.9513], ["Al", 0.2918, 0.1159, 0.6235], ["O", 0.6346, 0.5146, 0.7396], ["O", 0.8669, 0.5827, 0.5301], ["O", 0.8804, 0.3968, 0.4211], ["O", 0.4221, 0.0291, 0.8379], ["O", 0.6087, 0.1633, 0.972], ["Al", 0.3497, 0.875, 0.8493], ["O", 0.8208, 0.7696, 0.912], ["O", 0.2903, 0.338, 0.5576], ["O", 0.3609, 0.375, 0.4178], ["O", 0.6996, 0.5407, 0.962], ["O", 0.4276, 0.6388, 0.7511], ["O", 0.5588, 0.3942, 0.5873], ["O", 0.453, 0.9347, 0.7102], ["Al", 0.1616, 0.5752, 0.4772], ["Al", 0.7904, 0.6135, 0.9224], ["O", 0.4846, 0.6721, 0.9544], ["Si", 0.3255, 0.688, 0.7805], ["O", 0.1398, 0.1852, 0.6114], ["O", 0.4703, 0.2725, 0.8355], ["O", 0.9231, 0.7778, 0.8391], ["Al", 0.341, 0.971, 0.545], ["O", 0.6665, 0.4455, 0.5019], ["Al", 0.6435, 0.3858, 0.7078], ["O", 0.5685, 0.8577, 0.6463], ["O", 0.2481, 0.3946, 0.8512], ["O", 0.0002, 0.2777, 0.6783], ["O", 0.1287, 0.3818, 0.9154], ["O", 0.2011, 0.8889, 0.7071], ["O", 0.3114, 0.5087, 0.6055], ["Al", 0.3318, 0.5524, 0.6575], ["O", 0.1271, 0.577, 0.9753], ["O", 0.0428, 0.0332, 0.4545], ["O", 0.4668, 0.7624, 0.8692], ["O", 0.0644, 0.7926, 0.9555], ["O", 0.3126, 0.9912, 0.5948], ["O", 0.4916, 0.5403, 0.4529], ["O", 0.8684, 0.5936, 0.6733], ["Al", 0.2771, 0.4621, 0.9128], ["O", 0.3703, 0.8459, 0.9805], ["O", 0.2252, 0.6572, 0.6757], ["O", 0.0441, 0.5569, 0.4456], ["O", 0.1644, 0.5827, 0.8864], ["Al", 0.9225, 0.3236, 0.7194], ["O", 0.6751, 0.4496, 0.6599], ["O", 0.2972, 0.0874, 0.7599], ["O", 0.1475, 0.1746, 0.8205], ["O", 0.4251, 0.49, 0.8919], ["O", 0.8767, 0.3624, 0.9831], ["Al", 0.039, 0.9359, 0.7085], ["O", 0.8784, 0.8725, 0.4285], ["Si", 0.8462, 0.3952, 0.8636], ["O", 0.5465, 0.3524, 0.9443], ["O", 0.7557, 0.2527, 0.4611], ["O", 0.2236, 0.443, 0.4968], ["Al", 0.6508, 0.2451, 0.9231], ["O", 0.782, 0.0279, 0.9476], ["O", 0.4128, 0.5565, 0.5331], ["Al", 0.5459, 0.646, 0.719], ["Al", 0.9102, 0.458, 0.5567], ["Al", 0.0384, 0.5203, 0.9218], ["Al", 0.123, 0.2884, 0.8667], ["O", 0.7505, 0.32, 0.8895], ["Al", 0.2871, 0.0758, 0.8102], ["Al", 0.2366, 0.5065, 0.5514], ["O", 0.4428, 0.3141, 0.4936], ["Si", 0.4805, 0.688, 0.5445], ["Al", 0.6924, 0.5526, 0.7913], ["O", 0.7662, 0.2825, 0.7147], ["O", 0.0714, 0.4257, 0.5658], ["Al", 0.5032, 0.4626, 0.4977], ["O", 0.6403, 0.2059, 0.5238], ["O", 0.7211, 0.211, 0.6342], ["O", 0.3904, 0.2438, 0.624], ["O", 0.9725, 0.3279, 0.849], ["O", 0.5462, 0.2585, 0.6963], ["O", 0.3482, 0.222, 0.9541], ["Al", 0.0834, 0.0412, 0.8578], ["O", 0.6103, 0.6812, 0.5244], ["O", 0.0232, 0.0273, 0.7489], ["O", 0.0143, 0.0093, 0.6639], ["O", 0.5608, 0.8988, 0.9279], ["O", 0.0194, 0.7592, 0.7116], ["Si", 0.5582, 0.7188, 0.6325], ["O", 0.9696, 0.2756, 0.7686], ["O", 0.3557, 0.4172, 0.6828], ["O", 0.2045, 0.9598, 0.8368], ["O", 0.142, 0.1506, 0.8942], ["Si", 0.1853, 0.5316, 0.8399], ["Al", 0.1971, 0.1657, 0.9454], ["Al", 0.4061, 0.3748, 0.594], ["O", 0.8942, 0.5098, 0.8906], ["Al", 0.6754, 0.9856, 0.9114], ["O", 0.484, 0.6337, 0.667], ["O", 0.551, 0.5186, 0.8218], ["O", 0.3937, 0.0999, 0.5227], ["Al", 0.6844, 0.1671, 0.6823], ["O", 0.1486, 0.1947, 0.5225], ["O", 0.07, 0.5184, 0.8121], ["O", 0.0224, 0.9255, 0.8919]]}, "definitions": "The barrier for holes is the channel's valence edge less the insulator's, and that for electrons is the insulator's conduction edge less the channel's. By our own rule, the glass's valence edge passes over one filled level for every 20 anions, which in oxides usually puts it 0.2 to 0.7 eV under the highest, and with nitrogen can put it further. Its conduction edge passes over up to as many empty levels that are spread over fewer than ten atoms.", "notes_on_the_results": {"why_null": "On silicon, melts by this potential put the conduction edges of Al₂O₃, AlN and ZrO₂ 0.9 to 1.7 eV below those from internal photoemission. Si₃Ge wasn't compared, but its faces are mostly silicon, so its barriers are left null too where the cations are mostly Al or mostly Zr."}, "run_times": ["r²SCAN and HSE06 on the channel's crystal in our DFT code (8 atoms): 120 s on 16 vCPUs (Intel Xeon).", "melt, quench and vibrations of the glass with PET-MAD, 6 runs (117 atoms): 1,820 to 1,961 s each on 4 vCPUs (AMD EPYC).", "r²SCAN relaxation of the glass in our DFT code, 6 runs (117 atoms): 81 to 266 s each on 16 vCPUs (AMD EPYC).", "levels of the glass in our DFT code, once with HSE06 and twice with dielectric-dependent PBE0, 6 runs (117 atoms): 115 to 319 s each on 16 vCPUs (AMD EPYC).", "melt and quench of the insulator on the channel with PET-MAD, 10 runs (247 atoms): 1,087 to 2,044 s each on 16 vCPUs (AMD EPYC, Intel Xeon).", "r²SCAN relaxation of the stack in our DFT code, 10 runs (247 atoms): 104 to 274 s each on 16 vCPUs (AMD EPYC, Intel Xeon)."]}